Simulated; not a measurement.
{"formula": "Ca2Ru3CuGe4", "space_group": "P-4m2", "property": "magnetic ground state among collinear orders", "method": {"name": "r²SCAN", "program": "dft", "known_error": "On metals with no moment on V to Ni or in an f shell in our tests, it told rightly whether a magnet has a net moment or is an antiferromagnet in 4 of 7, gave moments to 7 of 18 that have no magnetic order, and made weak magnets' moments several times too large. Its competing phases and elements may have used any of our builds. Put on one zero, their energies agreed within 0.13 meV per atom in nine of ten, but about one magnetic run in fifty ended in another state."}, "notes": ["The moments are spins alone, and a site's is that within a sphere whose radius is about 0.4 of its atom's shortest bond.", "A label such as Ru3 counts that element's sites, in the structure's order."], "values": {"magnetic_order": "antiferromagnetic", "kind_of_order_is_decided_in_this_method": false, "net_moment_μB_per_formula_unit": 0.0, "site_moments_μB": {"Ru3": [0.24, -0.24]}}, "structure": {"cell": {"a": 4.159, "c": 10.34}, "sites": [["Ca", "2g", 0, 0.5, 0.2442], ["Ru", "1a", 0, 0, 0], ["Ru", "1b", 0.5, 0.5, 0], ["Ru", "1c", 0.5, 0.5, 0.5], ["Cu", "1d", 0, 0, 0.5], ["Ge", "2g", 0, 0.5, 0.6241], ["Ge", "2g", 0, 0.5, 0.8804]], "relaxed_in": "r²SCAN", "starting_structure": "a calculated one, made by putting other elements into a structure from the Materials Project or the Crystallography Open Database and relaxing it with the learned potential PET-OMat"}, "ground_state": {"method": "r²SCAN", "program": "dft", "energy_above_hull_meV_per_atom": 40}, "notes_on_the_results": {"notes": ["The magnetic order is undecided, since the lowest states are too close to rank with confidence. The values are for one of them. Spins are opposed in all of the Ru3–Ru3 pairs at 4.16 Å and in none at 5.88 Å. The spins form alternating (111) layers, 2.8 Å apart. Only some starts reach its moments, and DFT often gives such a metal moments that the real one lacks, so this one's may not be real.", "This is the lowest state found from eight collinear starts. With the full k-points, and relaxed only where that promised a gain, this state lies 1.0 meV per magnetic atom below the state without moments. Relaxing this order promised next to no gain, so its structure is the one to which the parallel start relaxed. The atoms that count as magnetic here are 1/3 of the Ru."]}}